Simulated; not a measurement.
{"formula": "LiTl2SbSe4", "space_group": "I-4", "property": "refractive index and optical absorption", "method": {"name": "r²SCAN+rVV10 by independent particles, moved to HSE06's gap, without excitons, local fields, phonons or spin–orbit coupling", "program": "dft", "known_error": "In our tests on 54 crystals with direct gaps over 1.2 eV, it missed the refractive index measured below the gap by 3% on average, while Abbe numbers were about a quarter too high, and absorption near the edge was often only half the measured."}, "notes": ["Local fields, which are strong in a molecule or a molecular ion, would lower the index most along its bonds, and can halve the birefringence. If p, d or f levels of Tl and Sb form a band edge, spin–orbit coupling mixes them, which can shrink the spread between polarisations.", "The onsets share the error of HSE06's gap. In our tests on 150 semiconductors to which it gave 1 to 4 eV, HSE06 missed the measured gap by 0.3 eV on average, and was up to about 1 eV too narrow in ionic ones.", "Coordinates of k are in the reciprocal axes of the conventional cell.", "The remaining notes are on the crystal's structure and ground state.", "The gap in r²SCAN+rVV10 is typically 20 to 30% too narrow, by our tests."], "caution": "Some of these results are doubtful; see the notes after them.", "structure": {"cell": {"a": 7.627, "c": 8.057}, "sites": [["Li", "2a", 0, 0, 0], ["Tl", "2b", 0, 0, 0.5], ["Tl", "2c", 0, 0.5, 0.25], ["Sb", "2d", 0, 0.5, 0.75], ["Se", "8g", 0.1604, 0.271, 0.9115]], "relaxed_in": "r²SCAN+rVV10", "starting_structure": "a calculated one from the Alexandria database"}, "values": {"refractive_index_at_long_wavelengths": 2.77, "electronic_permittivity": 7.69, "refractive_index_at_589_nm": 3.45, "refractive_index_at_589_nm_by_polarisation": {"across c": 3.61, "along c": 3.11}, "birefringence_at_long_wavelengths": 0.238, "birefringence_at_589_nm": 0.496, "abbe_number": null, "onset_of_direct_absorption_at_1_per_μm_eV": 1.98, "onset_above_band_gap_eV": 0.15, "onset_of_direct_absorption_at_10_per_μm_eV": 2.26, "direct_absorption_at_589_nm_per_μm": 4.1, "efficiency_of_an_ideal_solar_cell_0.5_μm_thick_by_direct_absorption_percent": 20.9}, "ground_state": {"method": "r²SCAN+rVV10", "program": "dft", "energy_above_hull_meV_per_atom": 47, "magnetic_order": "none"}, "notes_on_the_results": {"notes": ["Every transition is moved up by 0.46 eV, which makes the least direct gap 1.97 eV, as in HSE06. The band gap in HSE06 is 1.84 eV, and without phonons nothing is absorbed between the two.", "The transition across r²SCAN+rVV10's least direct gap, at the zone-boundary point k = (0.5, 0.5, 0.5), is allowed: its Kane energy 2|p|²/m is 1.28 eV, as a mean over polarisations (1.9 across c and 0.00 along c).", "Some polarisation reaches 1 per μm at 1.97 eV, and at 2.14 eV all of them do, a spread of 0.16 eV. By axis, it is first reached at 1.97 eV across c and 2.14 eV along c.", "Up to 9 eV, the mean ε₂, smoothed by 0.1 eV, has peaks of 5.5 at 2.4 eV, 9.4 at 4.3 eV, 12 at 5.6 eV and 3.7 at 8.5 eV.", "Light of 589 nm lies above the direct gap, so the index there is the real part of a complex one, which we haven't tested and which can change fast with the wavelength. The mean index doesn't rise from 656 nm to 486, where it is 3.21 and 2.91, so it has no Abbe number.", "Sunlight (AM1.5G) offers 18.7 mA/cm² above the band gap of 1.84 eV, of which a film 500 nm thick on a mirror, with no reflection at its front, absorbs 14.9 by direct transitions. With only the radiative loss of a perfect absorber with that gap, a film's efficiency would be 20.9%.", "Spin–orbit coupling, which is left out, narrows the least direct gap by 0.10 eV, and may move the onsets by as much."]}, "run_times": {"this_property": ["HSE06 single point with band energies (8 atoms, 4×4×4 k-mesh, bands at 3 k-points): 34 s on 16 vCPUs (Intel Xeon).", "r²SCAN+rVV10 single point with independent-particle optics (8 atoms, 72 k-points, 36-point k-mesh for the optics, 96 bands, k·p interpolation between the k-points): 36 s on 4 vCPUs (Intel Xeon).", "r²SCAN+rVV10 single point with independent-particle optics (8 atoms, 72 k-points, 1 k-point for the optics, 16 empty bands): 29 s on 4 vCPUs (Intel Xeon).", "Together these used 13 vCPU-minutes."]}}